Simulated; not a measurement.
{"material": "In₀.₁₈₇₅Al₀.₈₁₂₅N/GaN on GaN(0001)", "family": "junctions of wurtzite nitrides and oxides", "design": {"substrate": "GaN", "face": "0001", "first": "In0.1875Al0.8125N", "second": "GaN"}, "junction": "In₀.₁₈₇₅Al₀.₈₁₂₅N/GaN on GaN(0001)", "substrate": "GaN", "face": "0001", "method": "VASP 6.6.1, with our DFT code for larger cells. Each layer is strained to the substrate's lattice and relaxed in r²SCAN+rVV10. Its band edges are HSE06's, plus the shift that spin–orbit coupling gives the valence edge in r²SCAN. A superlattice of the two, relaxed in r²SCAN, lines them up. An alloy's conduction edge is the centre of its lowest unfolded valley. For the first layer, our DFT code then relaxed the small cell and several random ones of 256 atoms in r²SCAN+rVV10, under the same strain, and calculated their levels in HSE06. The random cells' mean edges take the place of the small cell's. They are lined up with that cell by the mean potential at their atoms. The two programs' energies are matched at the small cell's highest filled and lowest empty levels, and our DFT code's unfolded weights are scaled to match VASP's in the small cell. The superlattice, the spin–orbit shift and the structures that are shown are the small cell's.", "check_against_measurements": {"summary": "Against ten measured wurtzite junctions, all with GaN or ZnO as one side, changes in the barrier for holes were worse than predicting none. That comes from ScAlN on GaN, which missed a second-hand value (Jin et al., 2020, as quoted by Lonergan et al., 2026) by 0.79 eV. Our DFT code gives the same barrier within 0.01, and the cause is unchecked. Scandium was left out of these rules after that was seen. The other nine missed by 0.07 on average, where their measured barriers average only 0.11 and none is over 0.25, so they miss the bar too. Of four barriers for electrons, two came out at about half the measured value, and one at over twice it. Larger barriers are unchecked, and the gaps weren't scored.", "properties": {"barrier for electrons": {"bar": "missed, with only four measured junctions against the six needed, which were 0.18 eV off on barriers that average 0.33", "least_change_taken_as_resolved": "0.35 eV"}, "barrier for holes": {"bar": "missed, with an error in a change of 0.25 eV, or 0.09 without one junction with scandium, where predicting no change has 0.17 and the bar is half of that", "least_change_taken_as_resolved": "0.35 eV"}}, "failed": {"barrier for holes, counting one junction with scandium, which was then left out of the family": "an error in a change of 0.25 eV, against a bar of 0.09 and 0.17 for predicting no change"}}, "limits": "The atoms are at rest and the interfaces abrupt. Each layer is taken as coherent and uniform, whether or not it could be grown so. This method's gaps are mostly too small, by up to about 0.3 eV in cubic III–V compounds, 0.5 in cubic II–VI ones and 0.9 in ZnO, so it can close a narrow gap that is really open. On this polar face the layers' polarisation gives them fields. The barriers are the steps at the interfaces, without those. In the first layer, the small cell lines indium up in a chain, which tends to lift and split its top valence levels. That is why the edges are from larger cells. The splitting and the structures that are shown, the superlattice's too, have the chain, and aren't the random alloy's. The random cells' standard errors are only from the scatter between them, and their edges aren't known to have converged with their size. In the first layer, the highest level of some random cells is a tail state with little of Γ's weight, and their band itself lies lower. The line-up is the mean over two cuts of the alloy's cell, of which the first is shown. The check against measurements was made without the larger cells, so it doesn't test that step.", "definition": "A barrier is the step in energy that a carrier meets in passing from the first layer into the second, as the mean of the superlattice's two interfaces. For electrons it is the second layer's conduction edge less the first's, and for holes the first layer's valence edge less the second's.", "barriers_eV": {"HSE06": {"electrons": -0.307, "holes": -0.373}, "HSE06 with spin–orbit coupling": {"electrons": -0.307, "holes": -0.379}}, "alignment_as_calculated": "of type I, with both carriers in the second layer, though its smaller barrier is near enough to zero for the method's error to change the type", "fields_along_0001_in_the_superlattices_layers_MV_per_cm": [2.4, -1.6], "first_layer": {"material": "In0.1875Al0.8125N", "cell": "one special quasirandom structure of 32 atoms, and 12 random cells of 256 for its edges", "unstrained_a_by_Vegards_law_A": 3.184, "mean_strain_in_plane_percent": -0.06, "strain_along_growth_axis_percent": 0.4, "mean_tensile_stress_in_plane_GPa": 0.3, "mean_bond_lengths_A": {"Al–N": 1.908, "In–N": 2.101}, "band_gap_eV": {"HSE06": 3.904, "HSE06 with spin–orbit coupling": 3.908}, "standard_errors_of_the_random_cells_mean_eV": {"valence_edge": 0.02, "conduction_edge": 0.005, "gap": 0.024}, "small_cells_HSE06_valleys_above_its_own_conduction_edge_eV": {"Γ": [0.0], "U": [1.66, 1.71, 1.66], "K": [2.11], "M": [2.46, 2.54, 2.46]}, "small_cells_r2SCAN_splitting_of_top_two_valence_bands_by_strain_and_its_low_symmetry_eV": 0.318, "small_cells_own_highest_level_above_the_valence_edge_eV": 0.244, "structure_before_relaxing": {"cell_A": [[6.364, 0.0, 0.0], [-3.182, 5.511, 0.0], [0.0, 0.0, 10.224]], "symbols": ["In", "N", "Al", "N", "Al", "N", "Al", "N", "Al", "N", "Al", "N", "Al", "N", "Al", "N", "In", "N", "Al", "N", "Al", "N", "Al", "N", "Al", "N", "In", "N", "Al", "N", "Al", "N"], "positions_A": [[0.0, 1.837, 1.278], [0.0, 1.837, 3.195], [1.591, 0.919, 3.834], [1.591, 0.919, 0.639], [0.0, 1.837, 6.39], [0.0, 1.837, 8.307], [1.591, 0.919, 8.946], [1.591, 0.919, 5.751], [-1.591, 4.593, 1.278], [-1.591, 4.593, 3.195], [0.0, 3.674, 3.834], [0.0, 3.674, 0.639], [-1.591, 4.593, 6.39], [-1.591, 4.593, 8.307], [0.0, 3.674, 8.946], [0.0, 3.674, 5.751], [3.182, 1.837, 1.278], [3.182, 1.837, 3.195], [4.773, 0.919, 3.834], [4.773, 0.919, 0.639], [3.182, 1.837, 6.39], [3.182, 1.837, 8.307], [4.773, 0.919, 8.946], [4.773, 0.919, 5.751], [1.591, 4.593, 1.278], [1.591, 4.593, 3.195], [3.182, 3.674, 3.834], [3.182, 3.674, 0.639], [1.591, 4.593, 6.39], [1.591, 4.593, 8.307], [3.182, 3.674, 8.946], [3.182, 3.674, 5.751]]}, "structure_after_relaxing": {"cell_A": [[6.364, 0.0, 0.0], [-3.182, 5.511, 0.0], [0.0, 0.0, 10.261]], "symbols": ["In", "N", "Al", "N", "Al", "N", "Al", "N", "Al", "N", "Al", "N", "Al", "N", "Al", "N", "In", "N", "Al", "N", "Al", "N", "Al", "N", "Al", "N", "In", "N", "Al", "N", "Al", "N"], "positions_A": [[-0.0, 1.834, 1.306], [-0.0, 1.836, 3.461], [1.603, 0.891, 3.937], [1.574, 0.777, 0.466], [-0.0, 1.843, 6.389], [-0.0, 1.852, 8.305], [1.583, 0.904, 8.876], [1.594, 0.895, 5.847], [-1.572, 4.61, 1.198], [-1.461, 4.681, 3.131], [0.0, 3.717, 3.866], [0.0, 3.8, 0.558], [-1.576, 4.587, 6.458], [-1.58, 4.581, 8.331], [0.0, 3.685, 8.922], [-0.0, 3.694, 5.791], [3.182, 1.816, 1.251], [3.182, 1.692, 3.383], [4.761, 0.891, 3.937], [4.79, 0.777, 0.466], [3.182, 1.82, 6.452], [3.182, 1.837, 8.354], [4.781, 0.904, 8.876], [4.77, 0.895, 5.847], [1.572, 4.61, 1.198], [1.461, 4.681, 3.131], [3.182, 3.719, 3.877], [3.182, 3.816, 0.589], [1.576, 4.587, 6.458], [1.58, 4.581, 8.331], [3.182, 3.694, 8.915], [3.182, 3.674, 6.004]]}}, "second_layer": {"material": "GaN", "cell": "four atoms", "unstrained_a_by_Vegards_law_A": 3.182, "mean_strain_in_plane_percent": 0.0, "strain_along_growth_axis_percent": -0.0, "mean_tensile_stress_in_plane_GPa": 0.0, "mean_bond_lengths_A": {"Ga–N": 1.947}, "band_gap_eV": {"HSE06": 3.224, "HSE06 with spin–orbit coupling": 3.223}, "HSE06_valleys_above_conduction_edge_eV": {"Γ": [-0.0], "U": [2.18, 2.18, 2.18], "K": [3.11], "M": [3.15, 3.15, 3.15]}, "r2SCAN_splitting_of_top_two_valence_bands_eV": 0.004, "structure_before_relaxing": {"cell_A": [[3.182, 0.0, 0.0], [-1.591, 2.756, 0.0], [0.0, 0.0, 5.181]], "symbols": ["Ga", "N", "Ga", "N"], "positions_A": [[0.0, 1.837, 1.295], [0.0, 1.837, 3.238], [1.591, 0.919, 3.886], [1.591, 0.919, 0.648]]}, "structure_after_relaxing": {"cell_A": [[3.182, 0.0, 0.0], [-1.591, 2.756, 0.0], [0.0, 0.0, 5.181]], "symbols": ["Ga", "N", "Ga", "N"], "positions_A": [[0.0, 1.837, 1.291], [0.0, 1.837, 3.243], [1.591, 0.919, 3.881], [1.591, 0.919, 0.652]]}}, "superlattice_before_relaxing": {"cell_A": [[6.364, 0.0, 0.0], [-3.182, 5.511, 0.0], [0.0, 0.0, 30.934]], "symbols": ["In", "N", "Al", "N", "Al", "N", "Al", "N", "Al", "N", "Al", "N", "Al", "N", "Al", "N", "In", "N", "Al", "N", "Al", "N", "Al", "N", "Al", "N", "In", "N", "Al", "N", "Al", "N", "In", "N", "Al", "N", "Al", "N", "Al", "N", "In", "N", "Al", "N", "Al", "N", "In", "N", "Ga", "N", "Ga", "N", "Ga", "N", "Ga", "N", "Ga", "N", "Ga", "N", "Ga", "N", "Ga", "N", "Ga", "N", "Ga", "N", "Ga", "N", "Ga", "N", "Ga", "N", "Ga", "N", "Ga", "N", "Ga", "N", "Ga", "N", "Ga", "N", "Ga", "N", "Ga", "N", "Ga", "N", "Ga", "N", "Ga", "N", "Ga", "N"], "positions_A": [[-0.0, 1.834, 1.306], [-0.0, 1.836, 3.461], [1.603, 0.891, 3.937], [1.574, 0.777, 0.466], [0.0, 1.843, 6.389], [-0.0, 1.852, 8.305], [1.583, 0.904, 8.876], [1.594, 0.895, 5.847], [-1.572, 4.61, 1.198], [-1.461, 4.681, 3.131], [-0.0, 3.717, 3.866], [0.0, 3.8, 0.558], [-1.576, 4.587, 6.458], [-1.58, 4.581, 8.331], [0.0, 3.685, 8.922], [0.0, 3.694, 5.791], [3.182, 1.816, 1.251], [3.182, 1.692, 3.383], [4.761, 0.891, 3.937], [4.79, 0.777, 0.466], [3.182, 1.82, 6.452], [3.182, 1.837, 8.354], [4.781, 0.904, 8.876], [4.77, 0.895, 5.847], [1.572, 4.61, 1.198], [1.461, 4.681, 3.131], [3.182, 3.719, 3.877], [3.182, 3.816, 0.589], [1.576, 4.587, 6.458], [1.58, 4.581, 8.331], [3.182, 3.694, 8.915], [3.182, 3.674, 6.004], [-0.0, 1.834, 11.567], [-0.0, 1.836, 13.722], [1.603, 0.891, 14.198], [1.574, 0.777, 10.727], [-1.572, 4.61, 11.459], [-1.461, 4.681, 13.392], [-0.0, 3.717, 14.127], [0.0, 3.8, 10.818], [3.182, 1.816, 11.512], [3.182, 1.692, 13.644], [4.761, 0.891, 14.198], [4.79, 0.777, 10.727], [1.572, 4.61, 11.459], [1.461, 4.681, 13.392], [3.182, 3.719, 14.138], [3.182, 3.816, 10.85], [0.0, 1.837, 16.682], [-0.0, 1.837, 18.634], [1.591, 0.919, 19.272], [1.591, 0.919, 16.043], [0.0, 1.837, 21.863], [-0.0, 1.837, 23.815], [1.591, 0.919, 24.453], [1.591, 0.919, 21.224], [0.0, 1.837, 27.044], [-0.0, 1.837, 28.996], [1.591, 0.919, 29.634], [1.591, 0.919, 26.405], [-1.591, 4.593, 16.682], [-1.591, 4.593, 18.634], [-0.0, 3.674, 19.272], [0.0, 3.674, 16.043], [-1.591, 4.593, 21.863], [-1.591, 4.593, 23.815], [-0.0, 3.674, 24.453], [0.0, 3.674, 21.224], [-1.591, 4.593, 27.044], [-1.591, 4.593, 28.996], [-0.0, 3.674, 29.634], [0.0, 3.674, 26.405], [3.182, 1.837, 16.682], [3.182, 1.837, 18.634], [4.773, 0.919, 19.272], [4.773, 0.919, 16.043], [3.182, 1.837, 21.863], [3.182, 1.837, 23.815], [4.773, 0.919, 24.453], [4.773, 0.919, 21.224], [3.182, 1.837, 27.044], [3.182, 1.837, 28.996], [4.773, 0.919, 29.634], [4.773, 0.919, 26.405], [1.591, 4.593, 16.682], [1.591, 4.593, 18.634], [3.182, 3.674, 19.272], [3.182, 3.674, 16.043], [1.591, 4.593, 21.863], [1.591, 4.593, 23.815], [3.182, 3.674, 24.453], [3.182, 3.674, 21.224], [1.591, 4.593, 27.044], [1.591, 4.593, 28.996], [3.182, 3.674, 29.634], [3.182, 3.674, 26.405]]}, "superlattice_after_relaxing": {"cell_A": [[6.364, 0.0, 0.0], [-3.182, 5.511, 0.0], [0.0, 0.0, 30.934]], "symbols": ["In", "N", "Al", "N", "Al", "N", "Al", "N", "Al", "N", "Al", "N", "Al", "N", "Al", "N", "In", "N", "Al", "N", "Al", "N", "Al", "N", "Al", "N", "In", "N", "Al", "N", "Al", "N", "In", "N", "Al", "N", "Al", "N", "Al", "N", "In", "N", "Al", "N", "Al", "N", "In", "N", "Ga", "N", "Ga", "N", "Ga", "N", "Ga", "N", "Ga", "N", "Ga", "N", "Ga", "N", "Ga", "N", "Ga", "N", "Ga", "N", "Ga", "N", "Ga", "N", "Ga", "N", "Ga", "N", "Ga", "N", "Ga", "N", "Ga", "N", "Ga", "N", "Ga", "N", "Ga", "N", "Ga", "N", "Ga", "N", "Ga", "N", "Ga", "N"], "positions_A": [[0.0, 1.839, 1.341], [0.0, 1.841, 3.491], [1.602, 0.898, 3.971], [1.579, 0.775, 0.527], [-0.0, 1.848, 6.407], [-0.0, 1.856, 8.308], [1.584, 0.906, 8.873], [1.593, 0.9, 5.867], [-1.569, 4.614, 1.258], [-1.458, 4.687, 3.173], [0.0, 3.72, 3.903], [0.0, 3.811, 0.618], [-1.577, 4.591, 6.472], [-1.579, 4.585, 8.333], [-0.0, 3.69, 8.92], [-0.0, 3.698, 5.812], [3.182, 1.818, 1.303], [3.182, 1.698, 3.424], [4.762, 0.898, 3.971], [4.786, 0.775, 0.527], [3.182, 1.825, 6.466], [3.182, 1.842, 8.355], [4.78, 0.906, 8.873], [4.771, 0.9, 5.867], [1.569, 4.614, 1.258], [1.458, 4.688, 3.173], [3.182, 3.726, 3.906], [3.182, 3.825, 0.675], [1.577, 4.591, 6.472], [1.579, 4.585, 8.333], [3.182, 3.699, 8.913], [3.182, 3.679, 6.021], [-0.0, 1.835, 11.54], [-0.0, 1.834, 13.678], [1.602, 0.888, 14.145], [1.575, 0.777, 10.713], [-1.573, 4.611, 11.439], [-1.463, 4.675, 13.359], [-0.0, 3.713, 14.084], [-0.0, 3.803, 10.802], [3.182, 1.82, 11.486], [3.182, 1.693, 13.606], [4.762, 0.888, 14.145], [4.789, 0.777, 10.713], [1.573, 4.611, 11.439], [1.463, 4.675, 13.359], [3.182, 3.717, 14.115], [3.182, 3.82, 10.831], [-0.0, 1.833, 16.65], [-0.0, 1.833, 18.618], [1.586, 0.915, 19.28], [1.59, 0.886, 16.036], [0.0, 1.83, 21.864], [0.0, 1.834, 23.81], [1.593, 0.919, 24.436], [1.588, 0.916, 21.227], [-0.0, 1.848, 27.008], [0.0, 1.857, 28.961], [1.587, 0.909, 29.555], [1.593, 0.924, 26.388], [-1.569, 4.586, 16.738], [-1.579, 4.586, 18.675], [-0.0, 3.657, 19.295], [-0.0, 3.686, 15.997], [-1.593, 4.589, 21.852], [-1.592, 4.595, 23.801], [0.0, 3.675, 24.426], [-0.0, 3.665, 21.238], [-1.593, 4.59, 26.999], [-1.594, 4.585, 28.94], [0.0, 3.697, 29.595], [-0.0, 3.679, 26.371], [3.182, 1.797, 16.705], [3.182, 1.816, 18.654], [4.778, 0.915, 19.28], [4.774, 0.886, 16.036], [3.182, 1.832, 21.852], [3.182, 1.835, 23.801], [4.771, 0.919, 24.436], [4.776, 0.916, 21.227], [3.182, 1.851, 27.019], [3.182, 1.862, 28.98], [4.778, 0.909, 29.555], [4.771, 0.924, 26.388], [1.569, 4.586, 16.738], [1.579, 4.586, 18.675], [3.182, 3.661, 19.268], [3.182, 3.667, 16.225], [1.593, 4.589, 21.852], [1.592, 4.594, 23.801], [3.182, 3.673, 24.425], [3.182, 3.668, 21.222], [1.593, 4.59, 26.999], [1.594, 4.585, 28.94], [3.182, 3.706, 29.624], [3.182, 3.676, 26.369]]}, "run_times": ["r²SCAN+rVV10 relaxation of the 32-atom cell in our DFT code (32 atoms): 11 s on 16 vCPUs (AMD EPYC).", "HSE06 levels of the 32-atom cell in our DFT code (32 atoms): 21 s on 16 vCPUs (AMD EPYC).", "r²SCAN+rVV10 relaxation of a random cell of 256 atoms in our DFT code, 12 runs (256 atoms): 112 to 418 s each on 32 vCPUs (AMD EPYC, Intel Xeon).", "HSE06 levels of a random cell of 256 atoms in our DFT code, 12 runs (256 atoms): 11 to 21 s each on one H200."]}